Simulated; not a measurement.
{"formula": "C36H38N4O2", "space_group": "C2", "property": "spin–orbit splittings at the band edges", "method": {"name": "r²SCAN with spin–orbit coupling", "program": "dft", "known_error": "In our tests on 11 semiconductors with no atom heavier than tellurium, r²SCAN's split-off energies were typically 5% under the measured ones (in Carrier and Wei, arXiv:cond-mat/0403409), while its gaps are usually too narrow, and its spin splittings have had only one test against measurement (Sakano et al., arXiv:1205.3005)."}, "notes": ["The bands, and so the gap, were made self-consistent with spin–orbit coupling, with no atom moved.", "Coordinates of k are in the reciprocal axes of the conventional cell.", "The remaining notes are on the crystal's structure and ground state.", "In a crystal of molecules, the gap in r²SCAN+rVV10 was typically 35 to 45% narrower than by G₀W₀ in our tests."], "structure": {"cell": {"a": 16.207, "b": 9.35, "c": 10.056, "beta": 110.35}, "sites": [["C", "4c", 0.0127, 0, 0.2567], ["C", "4c", 0.0247, 0.1474, 0.2806], ["C", "4c", 0.0487, 0.5756, 0.0214], ["C", "4c", 0.0518, 0.9252, 0.6983], ["C", "4c", 0.0612, 0.9267, 0.1834], ["C", "4c", 0.0802, 0.2245, 0.2296], ["C", "4c", 0.0942, 0.471, 0.9764], ["C", "4c", 0.0967, 0.6885, 0.1072], ["C", "4c", 0.104, 0.5023, 0.6234], ["C", "4c", 0.1147, 0.008, 0.1282], ["C", "4c", 0.1205, 0.6407, 0.5564], ["C", "4c", 0.1231, 0.1538, 0.1499], ["C", "4c", 0.1435, 0.7634, 0.664], ["C", "4c", 0.1568, 0.9083, 0.6012], ["C", "4c", 0.185, 0.4791, 0.01], ["C", "4c", 0.1878, 0.6962, 0.1405], ["C", "4c", 0.1936, 0.6181, 0.4959], ["C", "4c", 0.2314, 0.5931, 0.0904], ["H", "4c", 0.0114, 0.2001, 0.6608], ["H", "4c", -0.0022, 0.7425, 0.1858], ["H", "4c", 0.0499, 0.5129, 0.6636], ["H", "4c", 0.0576, 0.3832, 0.9125], ["H", "4c", 0.0605, 0.672, 0.4696], ["H", "4c", 0.0888, 0.3387, 0.248], ["H", "4c", 0.0892, 0.4146, 0.5468], ["H", "4c", 0.1402, 0.9057, 0.4863], ["H", "4c", 0.1472, 0.9556, 0.064], ["H", "4c", 0.1629, 0.4732, 0.713], ["H", "4c", 0.1632, 0.2138, 0.1032], ["H", "4c", 0.1733, 0.5379, 0.4119], ["H", "4c", 0.2025, 0.7324, 0.7528], ["H", "4c", 0.2096, 0.7153, 0.4496], ["H", "4c", 0.2224, 0.9528, 0.6511], ["H", "4c", 0.1978, 0.1001, 0.8812], ["H", "4c", 0.2192, 0.3967, 0.9735], ["H", "4c", 0.2248, 0.7801, 0.2102], ["H", "4c", 0.2538, 0.5805, 0.578], ["O", "4c", 0.0952, 0.0044, 0.6308], ["N", "4c", 0.0506, 0.7824, 0.1632], ["N", "4c", 0.0733, 0.7927, 0.7207]], "relaxed_in": "r²SCAN+rVV10", "starting_structure": "a measured one from the Crystallography Open Database"}, "values": {"r²SCAN_gap_without_the_coupling_eV": 2.75, "r²SCAN_gap_with_the_coupling_eV": 2.75, "valence_top_at": "zone-boundary point k = (0.5, 0.5, −0.5)", "conduction_bottom_at": "zone-boundary point k = (1, 0, −0.5)", "valence_spin_splitting_meV": 0, "valence_spin_splitting_coefficient_α_eV_Å": "under 0.05", "conduction_spin_splitting_meV": 0, "conduction_spin_splitting_coefficient_α_eV_Å": "under 0.05"}, "ground_state": {"method": "r²SCAN+rVV10", "program": "dft", "energy_above_hull_meV_per_atom": 158, "magnetic_order": "none"}, "notes_on_the_results": {"notes": ["Without the coupling, neither edge is a threefold level that lies clear of the other bands, so no split-off energy is given.", "Spins at the valence edge: the band's two branches lie within 1 meV of each other. Near the zone-boundary point k = (0.5, 0.5, −0.5) they have no splitting that is linear in k, or one with a coefficient under 0.05 eV Å.", "Spins at the conduction edge: the band's two branches lie within 1 meV of each other. Near the zone-boundary point k = (1, 0, −0.5) they have no splitting that is linear in k, or one with a coefficient under 0.05 eV Å.", "The remaining notes are on the crystal's structure and ground state.", "Its volume ends 7% smaller than in the measured structure from which it began. The calculation leaves out thermal and zero-point expansion."]}, "run_times": {"this_property": ["r²SCAN single point, 2 runs (80 atoms): 13 s (18 k-points) and 43 s (60 k-points) on 16 vCPUs (Intel Xeon).", "r²SCAN single point with band energies, 2 runs (80 atoms, 18 k-points): 26 s (bands at 45 k-points) and 37 s (bands at 33 k-points) on 16 vCPUs (AMD EPYC).", "r²SCAN+SOC single point with band energies (80 atoms, 18 k-points, with a search for the band edges over many further k-points): 3.5 min on 16 vCPUs (Intel Xeon).", "Together these used 88 vCPU-minutes."]}}